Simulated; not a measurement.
{"formula": "Mg14SnSi", "space_group": "P-6m2", "property": "optical response and colour of a metal", "method": {"name": "r²SCAN", "program": "dft", "known_error": "In our tests on 21 metals, its reflectance near 633 nm missed the measured one by 4 percentage points in the median, but by 19 to 28 in copper, TiN and AuAl₂, and in an earlier test by 38 in VN."}, "notes": ["The spectrum is that of independent particles, without local fields or spin–orbit coupling. The free electrons' damping isn't calculated, but taken as 0.1 eV. The transitions between bands are smeared by 0.1 eV, and their lifetimes, which would smooth peaks and dips, are left out.", "A reflectance is a flat surface's at normal incidence, and the colour is that of its mirror reflection in daylight. They and ε are means over polarisations. The film is free-standing and has that mean ε, and the sunlight is AM1.5G. The sphere is far smaller than the wavelength, and a value for a range is a mean over photon energy.", "The lowest plasmon is taken as the first energy at which ε₁ rises through zero with an ε₂ under 2, or under 5 if that zero is sharp. The strongest peak of energy loss can lie far higher. Over 8 eV ε₁ often grazes zero, so the plasmon can be many eV wide, and another zero could have counted. Its energy hasn't been tested against measurement."], "caution": "The crystal's structure or ground state is in some doubt; see the notes after the results.", "structure": {"cell": {"a": 6.274, "c": 10.206}, "sites": [["Mg", "2g", 0, 0, 0.2494], ["Mg", "3j", 0.8329, 0.1671, 0], ["Mg", "3k", 0.8352, 0.1648, 0.5], ["Mg", "6n", 0.4988, 0.5012, 0.2574], ["Sn", "1c", "1/3", "2/3", 0], ["Si", "1d", "1/3", "2/3", 0.5]], "relaxed_in": "r²SCAN", "starting_structure": "a calculated one from the Materials Project"}, "values": {"unscreened_plasma_energy_of_free_electrons_eV": 5.25, "least_unscreened_plasma_energy_over_polarisations_eV": 5.07, "polarisation_of_plasmon_and_onset": "none, as they are those of the mean ε", "lowest_plasmon_eV": 11.82, "interband_onset_eV": null, "reflectance_percent": {"450 nm": 85, "550 nm": 85, "633 nm": 85, "650 nm": 85}, "permittivity_at_633_nm": {"ε1": -34, "ε2": 21}, "interband_ε2": {"0.5 eV": 134, "0.75 eV": 100, "1 eV": 81, "1.25 eV": 56, "1.5 eV": 44, "2 eV": 19, "3 eV": 5.3, "5 eV": 0.94}, "plasmonic_quality_−ε1/ε2_at_633_nm": 1.7, "colour_CIELAB": {"L*": 94, "a*": 0, "b*": 0, "C*": 0}, "sunlight_absorbed_by_an_opaque_piece_percent": 17, "daylight_through_a_10_nm_film_percent": 17, "width_of_hyperbolic_range_eV": 0.0, "absorption_of_a_small_sphere_in_water_um2_per_um3": {"400 to 700 nm": 6.2, "700 to 1350 nm": 1.7}, "mean_interband_ε2_from_800_to_2500_nm": 77}, "ground_state": {"method": "r²SCAN", "program": "dft", "energy_above_hull_meV_per_atom": 95, "magnetic_order": "none"}, "notes_on_the_results": {"notes": ["The free electrons' plasma energy is 5.25 eV (5.1 across c and 5.6 along c). With the transitions between bands, the lowest plasmon lies at 11.82 eV, where the mean ε₁ rises through zero and ε₂, with the free electrons' part, is 0.08.", "The mean ε₂ of the transitions between bands is already over 1 at 0.3 eV, the lowest energy that is looked at, so no onset is given. A clear window, in which it stays under 1 just above the plasmon, is looked for only where the plasmon lies under 5 eV.", "At 633 nm, depending on the polarisation, it reflects 84% across c and 87% along c, a contrast of 3 points.", "The absorption of a small sphere of it in water has no strong, clear peak between 0.5 and 5 eV, but rises to 174 μm² per μm³ by 5 eV. The sphere's plasmon needs ε₁ near −3.5 and a small ε₂.", "The remaining notes are on the crystal's structure and ground state.", "Learned potentials relaxed some other structures of this formula and put them higher, and DFT didn't calculate them, so one may still be lower."]}, "run_times": {"this_property": ["r²SCAN single point with independent-particle optics (16 atoms, 245 k-points, 183 bands, k·p interpolation between the k-points): 2.7 min on 4 vCPUs (Intel Xeon)."]}}